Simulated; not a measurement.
{"formula": "Ni5InSe8", "space_group": "F-43m", "property": "Bader charges", "method": {"name": "r²SCAN, with Bader's analysis of the density", "program": "our DFT code", "known_error": "In our tests on over 100 crystals, our DFT code's and VASP's mean charges of an element differed by 0.01 e in the median, and by about 0.3 e at most, in perchlorates, where our DFT code's match a calculation with all the electrons."}, "notes": ["Sites are numbered by element in the order of the structure's list, and are given only where an element's atoms differ by 0.05 e or more.", "A Bader charge is not an oxidation state: in a salt it's usually smaller, and in an alloy it also counts how the atoms share the space.", "Our own script averages the atoms' charges, and gives any maximum of the density on a bond between two like atoms of a non-metal or metalloid to those atoms.", "Electrons between the atoms, as in an electride, count as an atom's unless the density has a maximum there.", "The remaining notes are on the crystal's structure and ground state.", "Without a U, r²SCAN can turn an insulating sulfide or selenide with moments into a metal, as r²SCAN did GaV₄S₈ in our tests, though most such metals had no gap in HSE06 either.", "r²SCAN can give a metal moments that are too large, or that the real one lacks, and can choose the wrong order."], "values": {"mean_charges_e": {"Ni": 0.6, "In": 1.08, "Se": -0.51}, "charges_of_unlike_sites_e": {"Ni1": 0.5, "Ni2": 0.63, "Se1": -0.55, "Se2": -0.48}, "mean_basin_volumes_Å3": {"Ni": 11.8, "In": 20.0, "Se": 24.6}}, "structure": {"cell": {"a": 10.333}, "sites": [["Ni", "4a", 0, 0, 0], ["Ni", "16e", 0.6276, 0.6276, 0.6276], ["In", "4c", 0.25, 0.25, 0.25], ["Se", "16e", 0.3916, 0.3916, 0.3916], ["Se", "16e", 0.8664, 0.8664, 0.8664]], "relaxed_in": "r²SCAN", "starting_structure": "a calculated one from the Alexandria database"}, "ground_state": {"method": "r²SCAN", "program": "our DFT code", "energy_above_hull_meV_per_atom": 58, "magnetic_order": "ferrimagnetic"}, "run_times": {"this_property": ["Our DFT code, r²SCAN single point with Bader charges (14 atoms, 7×7×7 k-mesh, spin-polarised): 3.2 min on 4 vCPUs (Intel Xeon)."]}}